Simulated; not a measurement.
{"formula": "CsB3O5", "space_group": "P2_12_12_1", "property": "the band gap in LAK, TASK, mTASK or HLE17, semilocal stand-ins for a hybrid", "method": {"name": "a meta-GGA made for gaps, starting from the crystal as relaxed in r²SCAN", "program": "VASP 6.6.1", "settings": {"functional": "LAK"}, "run_in": "LAK", "in_general": "Each meta-GGA is self-consistent on the ground state's structure and magnetic order, without spin–orbit coupling. Against measured gaps, our mean signed errors for s–p semiconductors and for insulators over 4.5 eV were: TASK +0.1 and −0.5 eV, mTASK +0.4 and +0.5, LAK −0.2 and −2.4, HLE17 −0.3 and −1.7, and r²SCAN −0.6 and −2.5. All were low for oxides with empty d shells, and TASK averaged −0.7 in oxides and fluorides. VASP gives the levels, and our own scripts find the band edges. Any check in GPAW calls Libxc through a wrapper of our own for LAK and HLE17, and makes some of its PAW files afresh."}, "structure": {"cell": {"a": 6.047, "b": 8.48, "c": 9.599}, "sites": [["Cs", "4a", 0.0072, 0.2359, 0.1326], ["B", "4a", 0.0306, 0.9255, 0.8038], ["B", "4a", 0.071, 0.1472, 0.6445], ["B", "4a", 0.2364, 0.6275, 0.033], ["O", "4a", 0.0447, 0.7697, 0.7745], ["O", "4a", 0.0891, 0.5619, 0.944], ["O", "4a", 0.1277, 0.4804, 0.6026], ["O", "4a", 0.1682, 0.03, 0.7387], ["O", "4a", 0.2502, 0.2159, 0.5608]], "relaxed_in": "r²SCAN", "starting_structure": "a measured one from the Crystallography Open Database"}, "values": {"band_gap_in_LAK_in_eV": 5.89, "excess_of_the_least_direct_gap_over_the_band_gap_in_LAK_in_eV": 0.02}, "notes_on_the_results": {"notes": ["Band gap in LAK, by VASP, on the structure that r²SCAN gave: 5.89 eV, indirect, from a point near k = (0, 0.23, 0) to Γ. At their nearest, the two edges' k-points lie 0.17 Å⁻¹ apart. The least direct gap is 5.91 eV, at Γ. Here k is in the reciprocal axes of the conventional cell.", "Band gap in r²SCAN itself, by our DFT code in the ground state: 6.13 eV, indirect, from a point near k = (0, 0.23, 0) to Γ."]}, "run_times": {"this_calculation": ["VASP, LAK ground state and band-edge search (36 atoms, 24 k-points): 9.8 min on 16 vCPUs (Intel Xeon)."]}}